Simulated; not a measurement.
{"material": "amorphous Ge₂₆Sn₅Se₆₉", "nominal_atomic_percent": {"Ge": 26.0, "Se": 69.0, "Sn": 5.0}, "how_its_cells_were_made": "A learned potential (a NEP) cooled 6 melts of about 100 atoms (starting temperature 1200 K) at 0.7 K/ps, under 0.3 GPa, and another, PET-MAD, annealed them. VASP, in r²SCAN+rVV10 without spin, then relaxed each glass's atoms and volume at 0 K. The melts were cooled under a load, which was chosen to bring six trial glasses near their measured densities. So fast a quench leaves more disorder than a real glass has, and the composition may really crystallise or unmix.", "cell": "Number 4 of 6. One cell's values scatter about the glass's.", "atoms_in_the_cell": {"Ge": 26, "Se": 69, "Sn": 5}, "structure": {"method": "A learned potential's quench, last relaxed in r²SCAN+rVV10 by our DFT code.", "cubic_cell_side_angstrom": 14.526, "positions_angstrom": {"Ge": [[7.65, 14.09, 9.62], [5.98, 8.25, 0.68], [5.57, 11.67, 1.32], [5.07, 0.15, 14.08], [6.45, 6.75, 8.33], [11.57, 8.49, 4.41], [3.04, 6.52, 1.75], [14.05, 7.82, 1.48], [5.26, 5.27, 5.86], [13.28, 11.32, 2.72], [11.21, 10.98, 11.15], [9.12, 3.36, 13.9], [7.45, 12.72, 3.48], [13.8, 12.59, 12.04], [2.19, 12.86, 6.87], [1.65, 3.26, 11.24], [4.0, 3.53, 3.54], [14.29, 14.47, 4.8], [11.72, 4.8, 5.6], [9.01, 2.68, 10.53], [1.28, 10.8, 9.69], [11.75, 2.42, 3.63], [8.49, 11.73, 6.69], [13.71, 4.36, 8.79], [8.96, 8.13, 10.56], [8.48, 6.83, 14.14]], "Se": [[8.65, 6.31, 9.08], [13.1, 10.3, 12.51], [5.81, 12.97, 10.69], [1.02, 6.75, 2.99], [8.49, 2.71, 8.22], [14.41, 13.31, 6.9], [4.89, 7.65, 2.72], [1.43, 12.71, 11.04], [1.1, 4.71, 7.48], [7.06, 9.53, 10.68], [1.06, 1.95, 4.6], [3.49, 4.22, 1.33], [11.34, 2.89, 13.1], [10.77, 9.29, 9.54], [2.9, 10.89, 7.99], [4.98, 10.13, 14.19], [6.38, 7.34, 6.01], [11.83, 7.05, 6.33], [3.62, 1.92, 11.1], [9.24, 8.97, 4.39], [13.43, 6.81, 13.93], [9.44, 12.63, 4.72], [0.81, 3.34, 13.46], [6.49, 0.27, 4.19], [0.02, 2.34, 9.77], [12.03, 0.59, 5.12], [6.21, 6.59, 13.52], [10.1, 7.22, 12.46], [12.98, 6.2, 10.13], [9.23, 5.1, 0.98], [8.29, 8.66, 1.15], [6.17, 11.6, 7.07], [12.13, 13.03, 10.4], [5.34, 8.09, 9.93], [11.8, 1.88, 1.36], [13.37, 4.12, 4.06], [3.54, 0.16, 7.68], [13.78, 10.13, 8.64], [2.77, 7.52, 14.17], [6.58, 1.35, 8.45], [9.42, 12.95, 8.49], [6.6, 13.26, 12.89], [5.15, 4.76, 8.18], [2.19, 5.55, 10.79], [6.24, 3.75, 4.31], [0.13, 10.11, 1.18], [11.78, 3.56, 7.65], [3.05, 0.53, 12.91], [1.84, 8.9, 10.98], [3.26, 1.28, 3.87], [5.94, 10.85, 3.54], [11.86, 7.4, 2.33], [7.61, 3.82, 12.12], [9.89, 3.67, 4.54], [11.19, 11.94, 1.75], [0.21, 13.2, 2.85], [9.41, 11.26, 12.61], [9.24, 9.43, 6.71], [1.21, 7.03, 7.09], [7.73, 12.69, 1.12], [3.06, 5.21, 4.95], [3.92, 13.35, 1.2], [6.08, 2.07, 0.61], [8.37, 1.57, 0.79], [3.07, 12.5, 4.71], [13.96, 13.99, 13.86], [11.14, 3.59, 10.82], [13.06, 10.29, 4.87], [9.12, 0.44, 11.26]], "Sn": [[11.31, 14.09, 14.41], [5.06, 13.62, 5.91], [10.92, 9.86, 14.39], [1.14, 5.84, 13.13], [0.23, 7.82, 9.3]]}}, "density": {"method": "The volume that VASP's r²SCAN+rVV10 gave after the learned potential's quench.", "known_error": "It was about 4% under the measured density in 32 chalcogenide glasses and films.", "g_per_cm3": 4.3}, "thermal_conductivity": {"method": "Calculated by the harmonic theory of Allen and Feldman, in r²SCAN+rVV10 without spin, by our plane-wave PAW DFT code. That relaxed the cell's atoms again at its volume, to 0.003 eV/Å, and found its force constants by perturbation theory, at 300 eV and Γ. They were interpolated to 4×4×4 wavevectors, with the long-ranged forces of the Born charges. A mode's diffusivity sums its couplings to the others by the heat flux, and we gave that sum's delta function a Gaussian's standard deviation of 0.4 meV, which is four spacings of the lower half of the modes. The modes have Bose–Einstein statistics, and the structure is frozen at every temperature. Anharmonicity, the long free paths of sound waves, any electrons' heat and a film's interfaces are left out.", "known_error": "It usually reads low, and it failed its check on changes. For about 35 chalcogenide glasses and films at room temperature, it gave a median of about 0.75 of the measured value, and 0.6 to 1.15 for eight in ten. Most bulk selenides read about 0.7, as did Ge₂Sb₂Te₅, the best-measured film, while one laboratory's films and two Te-rich glasses mostly read high. It followed the changes among bulk Ge–Ga–Se glasses, but among like tellurides it did worse than assuming none. Other temperatures are unchecked, and many such glasses soften or crystallise below 600 K.", "at_300_k_w_per_m_k": 0.155, "along_x_y_and_z_at_300_k_w_per_m_k": [0.131, 0.173, 0.161], "by_temperature_w_per_m_k": {"100 K": 0.135, "150 K": 0.145, "200 K": 0.15, "250 K": 0.153, "300 K": 0.155, "400 K": 0.156, "500 K": 0.157, "600 K": 0.158}}, "dielectric_response": {"method": "Perturbation theory in r²SCAN+rVV10 by our DFT code, on one shifted k-point, with the ions' part from the harmonic modes at Γ. One soft mode can dominate that part in a cell.", "known_error": "These weren't checked against measurements, and defect levels in a quenched cell's gap can inflate them. In 99 chalcogenide cells the electronic constant was a median 6% above that of a method in VASP, and the static one 9%.", "electronic_dielectric_constant": 6.59, "static_dielectric_constant": 10.0, "mean_born_charges_e": {"Ge": 2.5, "Se": -1.14, "Sn": 2.73}}, "run_times": ["r²SCAN+rVV10 relaxation, perturbation theory with a field and Allen–Feldman sums in our DFT code (100 atoms): 1,194 s on 16 vCPUs (AMD EPYC)."]}